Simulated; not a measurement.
{"formula": "YbCuGe", "space_group": "P6_3/mmc", "property": "Bader charges", "method": {"name": "r²SCAN, with Bader's analysis of the density", "program": "our DFT code", "known_error": "In our tests on over 100 crystals, our DFT code's and VASP's mean charges of an element differed by 0.01 e in the median, and by about 0.3 e at most, in perchlorates, where our DFT code's match a calculation with all the electrons."}, "notes": ["A Bader charge is not an oxidation state: in a salt it's usually smaller, and in an alloy it also counts how the atoms share the space.", "Our own script averages the atoms' charges, and gives any maximum of the density on a bond between two like atoms of a non-metal or metalloid to those atoms.", "Electrons between the atoms, as in an electride, count as an atom's unless the density has a maximum there.", "The values leave out spin–orbit coupling.", "The remaining notes are on the crystal's structure and ground state.", "r²SCAN binds trivalent Yb too weakly, by about 0.6 eV for each Yb atom beyond its usual error, and divalent YbCl₂ by 0.4, in our tests against measurement. It also puts Yb's filled 4f levels too high, which narrows the gap of a compound of divalent Yb or closes it."], "caution": "The crystal's structure or ground state is in some doubt; see the notes after the results.", "structure": {"cell": {"a": 4.167, "c": 7.629}, "sites": [["Yb", "2a", 0, 0, 0], ["Cu", "2c", "1/3", "2/3", 0.25], ["Ge", "2d", "1/3", "2/3", 0.75]], "relaxed_in": "r²SCAN", "starting_structure": "a calculated one from the Materials Project"}, "values": {"mean_charges_e": {"Yb": 1.51, "Cu": -0.45, "Ge": -1.06}, "mean_basin_volumes_Å3": {"Yb": 15.9, "Cu": 17.1, "Ge": 24.3}}, "ground_state": {"method": "r²SCAN", "program": "our DFT code", "energy_above_hull_meV_per_atom": 16, "magnetic_order": "antiferromagnetic", "kind_of_order_is_decided_in_this_method": false}, "notes_on_the_results": {"notes": ["The remaining notes are on the crystal's structure and ground state.", "The crystal lies 16 meV per atom above another structure of this formula, one from Alexandria in space group Pnma.", "The magnetic order is undecided, since the lowest states are too close to rank with confidence. DFT often gives a metal weak moments that the real one lacks, so this one's may not be real.", "Spin–orbit coupling takes the ground state's density of states at the Fermi level from 1.58 to 2.43 per eV per atom. So large a change may come from a sharp peak, and is then unreliable.", "Spin–orbit coupling takes the ground state's largest spin moment from 0.37 to 0.23 μB."]}, "run_times": {"this_property": ["Our DFT code, r²SCAN single point with Bader charges (12 atoms, 504 k-points, spin-polarised): 72 s on 16 vCPUs (AMD EPYC)."]}}